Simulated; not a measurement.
{"formula": "FeO", "space_group": "P2_1/m", "property": "relaxed structure and ground state", "method": {"name": "revPBE+D3", "program": "dft", "in_general": "The crystal is relaxed with density functional theory in a plane-wave PAW code, using revPBE+D3, with spin. That is revPBE, a GGA functional, with the D3(BJ) correction for dispersion forces. DFT starts from a learned potential's guess (PET-MAD or PET-OMat) where that lies near the starting structure, and from the starting structure too where the guess goes far. A few collinear magnetic orders are tried wherever a moment survives, and the relaxation keeps the starting symmetry unless such an order lowers it. All this is at 0 K, for perfectly ordered crystals, without zero-point energy, spin–orbit coupling or a Hubbard U.", "caveats": ["The ground state's runs didn't search the filling of the open d or f shell, so a state of lower energy, perhaps with a gap, may have been missed.", "Real wüstite lacks some of its Fe. This is ideal FeO, starting from the slightly rhombohedral cell that was measured at 10 K."]}, "caution": "Some of these results are doubtful; see the notes after them.", "values": {"volume_Å3_per_atom": 9.62, "density_g_per_cm3": 6.2, "formation_energy_eV_per_atom": -0.827, "band_gap_eV": 0.0, "magnetic_order": "antiferromagnetic", "net_spin_moment_μB_per_formula_unit": 0.0, "largest_atomic_spin_moment_μB": 3.32}, "structure": {"cell": {"a": 3.022, "b": 2.933, "c": 4.367, "beta": 96.24}, "sites": [["Fe", "2e", 0.2007, 0.25, 0.2142], ["O", "2e", 0.2842, 0.25, 0.7237]], "relaxed_in": "revPBE+D3", "starting_structure": "a measured one from the Crystallography Open Database", "before_relaxation": {"space_group": "R-3m", "cell": {"a": 3.037, "c": 7.553}, "sites": [["Fe", "3a", 0, 0, 0], ["O", "3b", 0, 0, 0.5]]}}, "measured": ["The calculation began from the structure of COD 9002669 (Fjellvåg et al., American Mineralogist 87, 347, 2002)."], "notes_on_the_results": {"notes": ["Relaxed FeO: space group P2_1/m, 4 atoms in the primitive cell, 9.62 Å³ per atom, 6.20 g/cm³", "The crystal began in space group R-3m with 2 atoms in the primitive cell, and lost some of that symmetry.", "Neighbours: Fe has 6 O at 2.11 to 2.21 Å and 2 Fe at 2.57 Å [FeO₆ octahedron, angles 83 to 106°]. O has 6 Fe at 2.11 to 2.21 Å.", "Formation energy: −0.827 eV per atom, from ferromagnetic bcc Fe (space group Im-3m) and O₂ molecules.", "Magnetism: undecided, since the states that were compared may fill their orbitals differently. The results here are for the one that ends lowest, which is antiferromagnetic, with no net moment. Spins are parallel out to 3.11 Å, and opposed in all of the Fe–Fe pairs at 3.24 Å and in all at 3.27 Å. The spins form (001) layers 1.9 to 2.5 Å apart, two up and two down. The pairs that O bridges at over 140° are Fe–O–Fe at 4.21 Å (165°), all parallel; and Fe–O–Fe at 4.37 Å (167°), all opposed. The moments within atomic spheres, whose radii are about 0.4 of each atom's shortest bond and so grow with it, are Fe ±3.32, O ±0.22 μB.", "This is the lowest state found from 13 collinear starts. On one structure from earlier in the search, far from the final one, rougher runs with fewer k-points give the states these energies in meV per Fe, by the share of Fe–Fe pairs that are opposed: none at 2.92 Å, all at 3.11 Å and all at 4.26 Å, −51; none at 2.92 Å, half at 3.11 Å and half at 4.26 Å, −41; parallel, 0; this order (1/3 at 2.92 Å, 1/3 at 3.11 Å and 1/3 at 4.26 Å), +23. With each relaxed and with the full k-points, this state lies 52 meV per Fe below parallel spins. The order that is lowest in the list ends 37 meV per Fe above this one. The list leaves out further states, from +48 up.", "This order ends lower than in the list, after a relaxation that strains the crystal by up to 3.2% and shifts atoms by up to 0.21 Å.", "This order drops a symmetry axis through the Fe ions, whose partly filled d level can then take a filling of its orbitals that parallel spins may have missed. So its difference from parallel spins may not be a coupling of the spins and isn't counted as one, and the order is in doubt.", "Parallel spins gain 36 meV per Fe by a distortion that changes the crystal's symmetry, to which an opposed order led, and the comparison allows for that.", "Band gap (revPBE+D3): none, so it is a metal. The density of states at the Fermi level, averaged over about 0.1 eV, is 0.52 per eV per atom."], "on_the_method": {"caveats": ["This order drops a symmetry axis through the Fe ions, whose partly filled d level can then take a filling of its orbitals that parallel spins may have missed. So its difference from parallel spins may not be a coupling of the spins and isn't counted as one, and the order is in doubt."]}}, "run_times": {"this_calculation": ["revPBE+D3 single point, 18 runs: from 1 s (2 atoms, 10×10×10 k-mesh, spin-polarised, light settings) to 13 s (4 atoms, 512 k-points, spin-polarised, light settings) on 4 vCPUs, summing to 88 s.", "revPBE+D3 single point, 2 runs (8 atoms, 1,152 k-points, spin-polarised): 14 to 35 s each on 16 vCPUs (Intel Xeon).", "revPBE+D3 relaxation, 6 runs (spin-polarised): from 12 s (4 atoms, 1,323 k-points, 4 steps) to 1.8 min (2 atoms, 16×16×16 k-mesh, 8 steps) on 4 vCPUs (Intel Xeon), summing to 4.7 min.", "revPBE+D3 relaxation, 5 runs (spin-polarised): from 11 s (8 atoms, 675 k-points, 7 steps) to 3.2 min (8 atoms, 432 k-points, 21 steps) on 16 vCPUs (Intel Xeon), summing to 5.6 min.", "revPBE+D3 single point with band energies (8 atoms, 1,152 k-points, bands at 716 k-points, spin-polarised): 34 s on 16 vCPUs (Intel Xeon).", "s-dftd3, D3 dispersion energies at several volumes (8 atoms): 1 s on 4 vCPUs (Intel Xeon).", "Together these used 2.3 vCPU-hours."]}}